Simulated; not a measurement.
{"formula": "GeAt4O12", "space_group": "P-1", "property": "point defect", "of": {"defect": "O vacancy", "site": ["O", "2i", 0.1593, 0.2391, 0.8773]}, "method": {"name": "r²SCAN supercell at one k-point, searched from several starting structures in PBEsol, corrected for its size, and set against HSE06's band edges", "program": "VASP 6.6.1, with our DFT code for the band edges and the permittivity, and pydefect 0.10.1 for the correction", "known_error": "Seven anion vacancies' levels were 0.6 eV from measured ones on average; formation energies were 0.5 eV off for Schottky and Frenkel pairs, nearly all in halides, and a like calculation of neutral oxygen vacancies was 0.8 eV off."}, "notes": ["The remaining notes are on the crystal's structure and ground state.", "Nearly all the compounds of At from which the hull is built are copies of like elements' compounds, so a missing competing phase is likelier than usual.", "Spin–orbit coupling, left out unless a result names it, is strong in At. In our r²SCAN tests it raised four astatides' formation energies by 0.2 eV per At atom, lowered KAtF₄'s by as much, and narrowed the astatides' gaps by up to 0.9 eV.", "The gap in r²SCAN is typically 20 to 30% too narrow, by our tests.", "With spin–orbit coupling a gap in r²SCAN is usually too narrow, so it needn't be nearer the real one than the gap without."], "caution": "Some of these results are doubtful; see the notes after them.", "values": {"host_band_gap_eV": 3.3, "stable_charges": [2, 0], "further_charges_may_be_stable": true, "transition_levels": [{"charges": "+2/0", "above_valence_band_eV": 1.27, "below_conduction_band_eV": 2.03}], "formation_energy_with_fermi_level_at_valence_band_top_eV": {"+2": -1.65, "+1": -0.28, "0": 0.89}, "formation_energy_with_fermi_level_in_mid_gap_eV": 0.89, "growth_for_these_energies": {"chemical_potentials_from_elements_at_0_K_eV": {"O": -0.46}, "in_equilibrium_with": ["the phases into which the crystal would decompose, in its place", "elemental At", "solid At₂O₅ (structure by analogy)"]}, "capture_of_a_carrier": {"charge_before": 2, "captures": "electron", "zero_phonon_line_eV": 1.93, "relaxation_energy_eV": 1.24, "mean_phonon_energy_meV": 33, "huang_rhys_factor": null, "classical_barrier_to_nonradiative_capture_eV": 0.1, "emission_peak_if_radiative_eV": 0.69, "emission_width_at_300_K_eV": 0.63}}, "structure": {"cell": {"a": 5.065, "b": 6.019, "c": 8.132, "alpha": 88.39, "beta": 87.1, "gamma": 89.83}, "sites": [["Ge", "1a", 0, 0, 0], ["At", "2i", 0.0113, 0.7181, 0.3345], ["At", "2i", 0.4894, 0.7794, 0.728], ["O", "2i", 0.1593, 0.2391, 0.8773], ["O", "2i", 0.1894, 0.0426, 0.1934], ["O", "2i", 0.179, 0.5712, 0.6087], ["O", "2i", 0.2694, 0.1092, 0.5484], ["O", "2i", 0.2723, 0.8001, 0.9319], ["O", "2i", 0.3437, 0.4954, 0.2167]], "relaxed_in": "r²SCAN", "starting_structure": "a guess, made by putting other elements into another crystal's structure, with its cell estimated from like compounds, by learned potentials and a fit to DFT's volumes"}, "ground_state": {"method": "r²SCAN", "program": "our DFT code", "energy_above_hull_meV_per_atom": 58, "magnetic_order": "none"}, "notes_on_the_results": {"notes": ["Charges from +2 to 0 were calculated, in a supercell of 68 atoms whose images lie 10.1 Å apart. There, at one mean-value k-point, away from Γ, VASP relaxed nine defect structures with PBEsol, and then, with r²SCAN, the best at each charge that the defect held. A relaxation stops, often at its first step in the second functional, once it is predicted to gain under 4 meV more in the first or 8 meV in the second, and that gain is counted. One that runs out of steps may have up to 50 meV left. The size correction (after Kumagai and Oba) uses a static permittivity of 14 to 34 by axis. Of three sites it is on the one that is lowest at a charge of +2, by 0.23 and 0.45 eV in PBEsol. Its other charges were started only there, and on another site its levels may differ. Of the six sites that O has, only three were calculated.", "Aligned by the mean electrostatic potential, HSE06's valence-band top lies 0.57 eV below r²SCAN's, and its conduction-band bottom 0.25 eV above r²SCAN's, whose gap is 2.48 eV with the supercell's settings. These values leave out spin–orbit coupling, which narrows the ground state's gap by 0.44 eV. Unless it is said below, a deep level stays put while those edges move, so its depth changes by that edge's shift.", "The level (+2/0) takes more than one electron at once (negative U), and there the charge +1 lies 0.11 eV higher.", "At a charge of +2, its nearest Ge (at first 1.89 Å away) moves about 0.25 Å outwards, and its nearest At (at first 1.98 Å away) moves about 0.05 Å outwards. At a charge of 0, its nearest Ge (at first 1.89 Å away) moves about 0.3 Å outwards, and its nearest At (at first 1.98 Å away) moves about 0.25 Å inwards.", "By these energies the crystal can't form from O₂ at 1000 K and 1 bar (−1.10 eV for O), so, of the growths that its competing phases allow, the one that needs the least of that gas is taken, whether or not it is the best. These energies put the crystal 58 meV per atom above its competing phases of other formulas, so it is taken as level with them, which narrows the chemical potentials' range or fixes them.", "At a charge of +2 the defect can capture an electron from the conduction-band bottom, which frees 1.93 eV. The atoms then move, by 9.5 amu^½ Å in mass-weighted distance, and give 1.24 eV to phonons, so the emission peaks at 0.69 eV. Of that relaxation, 0.14 eV is the correction for the cell's size, mostly for the ions' polarisation beyond it. The motion and its forces are only those within the cell. By the forces that set off that motion, the phonons' mean energy is 33 meV, and so the Huang–Rhys factor is 37. That makes the band 0.48 eV wide at half its height in the cold, and 0.63 eV at 300 K. The two states' parabolas cross 0.10 eV up, which is the classical barrier to capture without light. Any error in HSE06's gap passes into these energies. This capture is at the level (+2/+1), 1.38 eV above the valence-band top and 1.93 eV below the conduction-band bottom. That isn't among the levels above, since the state at a charge of +1 misses being stable by 0.11 eV where it comes nearest. In that state, with one unpaired electron and 55% of the atoms' spin on one At, one O atom nearby moves 1.6 Å, to lie between two empty sites, and then has 1 Ge at 1.78 Å and 2 At at 2.43 to 2.47 Å. Stiff modes rule the phonons' mean energy, and far softer ones the atoms' motion, so that Huang–Rhys factor can't be trusted. The electron is taken from its band's edge, though by this method it first traps itself in this crystal, by 0.60 eV, which would lower the zero-phonon line by as much. In our tests in GaN, this method's emission peaks were 0.15 to 0.9 eV too low.", "No run was made at a negative charge, since the search stops where PBEsol shows no level of the defect's own for more electrons, so such a state isn't ruled out.", "With the Fermi level less than 0.83 eV above the valence-band top its energy is below zero, so it would form until it had pushed the Fermi level back. No growth is in equilibrium with so unstable a crystal. Its own atoms' chemical potentials are on average 0.06 eV higher than those that are used, and one element's may be many times that, which would shift the formation energies, but not the levels.", "Only the nearest neighbours are listed, so longer bonds may be left out. HSE06 often makes so wide a gap too narrow, by a few tenths of an eV or, in the widest, by over 2 eV, so levels may lie further from one edge or both than is given, and one just inside the true gap may be missed. The edges' error also passes into the formation energies of charged states, and of those with a shallow or localised carrier."]}, "run_times": {"this_property": ["Our DFT code, r²SCAN single point (17 atoms, 40 k-points): 19 s on 4 vCPUs (Intel Xeon).", "Our DFT code, HSE06 single point with band energies (17 atoms, 40 k-points, bands at 2 k-points): 2.3 min on 16 vCPUs (Intel Xeon).", "Our DFT code, r²SCAN single point with band energies (17 atoms, 80 k-points, bands at 4 k-points): 17 s on 16 vCPUs (Intel Xeon).", "Our DFT code, r²SCAN DFPT Γ-point phonons, permittivity and Born charges with their ground state (17 atoms, 72 k-points, 384-point k-mesh for the field's response in a reduced basis): 45 min on 16 vCPUs (Intel Xeon).", "pydefect, finite-size charge corrections, 10 runs: 2 to 3 s each on 4 vCPUs, summing to 21 s.", "Its runs, timed or not, include those on the perfect crystal, and any on an element, but not those behind its hull of competing phases."]}}